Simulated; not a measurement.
{"formula": "Li2PbThTe4", "space_group": "P2/m", "property": "orbital make-up of the electronic states", "method": {"name": "r²SCAN+rVV10, with Löwdin's projections of the states", "program": "our DFT code", "known_error": "In our tests on 61 crystals, our DFT code and VASP agreed within 0.05 eV on a centre and 1 point on a share nine times in ten, but another choice of orbitals often changes a share by 10 to 60% of itself, and typically moves a centre by 0.1 eV, or by 0.3 for an early metal's d and 0.7 for a metal's p."}, "notes": ["Our DFT code projects the states on free atoms' orbitals, made orthogonal by Löwdin's method, and our own script averages over energy, so counts and shares are approximate.", "A shell's centre is the mean energy of the middle 80% of its filled states, over all its element's atoms, and its marks are the means around their 10% and 90% points. Its count includes its share of the bonds, so a formally empty shell has one too.", "The shares of the highest filled and the lowest empty state are means over any states that are degenerate with them. Those within 0.3 eV can differ, since a flatter band nearby can outweigh that state.", "In reality the 5f states of Th are much changed by spin–orbit coupling and by correlation, which are left out, so their figures are only a rough guide.", "The rest of the states lies in shells that aren't named, such as most elements' outer s, or in no orbital, as between the atoms. Most metals' empty p shells aren't projected on, so their neighbours' counts and shares take in part of that weight.", "The d shell of Th is wide enough to take in part of the neighbours' states, so its weight in the filled states can be too high.", "The f shell of Th is empty in the free atom, so its count is mixed in from other states, and its weight in the filled states depends much on the projection.", "r²SCAN puts the empty f levels of Th too low, so their share of the lowest empty states can be too high.", "These states are calculated without spin–orbit coupling, which would split Pb 6p, Te 5p, Th 5f and Th 6d.", "The remaining notes are on the crystal's structure and ground state.", "Without spin–orbit coupling, a narrow gap in r²SCAN+rVV10 of a compound of Sb, Te, Hg or Tl can be too wide as well as too narrow."], "structure": {"cell": {"a": 7.446, "b": 4.478, "c": 7.78, "beta": 109.7}, "sites": [["Li", "1a", 0, 0, 0], ["Li", "1f", 0, 0.5, 0.5], ["Pb", "1e", 0.5, 0.5, 0], ["Th", "1g", 0.5, 0, 0.5], ["Te", "2m", 0.2367, 0, 0.7358], ["Te", "2n", 0.2385, 0.5, 0.2535]], "relaxed_in": "r²SCAN+rVV10", "starting_structure": "a calculated one from the Alexandria database"}, "values": {"filled_shells": {"Pb 6s": {"electrons_per_atom": 2.0, "centre_eV": -7.22, "lower_mark_eV": -10.2, "upper_mark_eV": -1.2}, "Pb 6p": {"electrons_per_atom": 1.8, "centre_eV": null, "lower_mark_eV": null, "upper_mark_eV": -1.4}, "Th 6d": {"electrons_per_atom": 2.4, "centre_eV": null, "lower_mark_eV": null, "upper_mark_eV": -1.1}, "Th 5f": {"electrons_per_atom": 0.6, "centre_eV": -1.38, "lower_mark_eV": -3.9, "upper_mark_eV": -0.6}, "Te 5s": {"electrons_per_atom": 1.7, "centre_eV": -10.53, "lower_mark_eV": -11.1, "upper_mark_eV": -8.5}, "Te 5p": {"electrons_per_atom": 4.6, "centre_eV": -2.02, "lower_mark_eV": -3.5, "upper_mark_eV": -0.7}}, "shares_within_0.3_eV_of_the_valence_band_top_percent": {"Te 5p": 73, "Pb 6s": 13, "Th 6d": 7, "Th 5f": 3, "Pb 6p": 1, "the rest": 2}, "shares_within_0.3_eV_of_the_conduction_band_bottom_percent": {"Th 6d": 76, "Te 5p": 9, "Th 5f": 7, "the rest": 8}, "shares_of_the_highest_filled_state_percent": {"Te 5p": 75, "Pb 6s": 14, "Th 6d": 5, "Th 5f": 3, "the rest": 2}, "shares_of_the_lowest_empty_state_percent": {"Th 6d": 82, "Te 5p": 8, "the rest": 10}}, "ground_state": {"method": "r²SCAN+rVV10", "program": "our DFT code", "energy_above_hull_meV_per_atom": 24, "magnetic_order": "none"}, "notes_on_the_results": {"notes": ["Part of Pb 6p lies far down, among the s bands, which pull its lower mark down to −10.3 eV, and can pull its centre too, which comes out at −3.46 eV, so neither is given as a value.", "Part of Th 6d lies far down, among the s bands, which pull its lower mark down to −9.7 eV, and can pull its centre too, which comes out at −3.09 eV, so neither is given as a value.", "Energies are from the valence-band top, and states are counted down to −12 eV, or −17 for Pb 6s, Pb 6p, Th 6d, Te 5s and Te 5p. A shell may have gaps between its marks, so its centre is a mean and needn't be a level. Weight in a distant band can pull a mark far out, and the centre too."]}, "run_times": {"this_property": ["Our DFT code, r²SCAN+rVV10 single point with density of states (8 atoms, 96 k-points, 832-point k-mesh for the density of states): 40 s on 16 vCPUs (Intel Xeon)."]}}